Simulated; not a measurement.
{"formula": "K6CdO4", "space_group": "P6_3mc", "property": "refractive index and optical absorption", "method": {"name": "r²SCAN by independent particles, moved to HSE06's gap, without excitons, local fields, phonons or spin–orbit coupling", "program": "dft", "known_error": "In our tests on 54 crystals with direct gaps over 1.2 eV, it missed the refractive index measured below the gap by 3% on average, while Abbe numbers were about a quarter too high, and absorption near the edge was often only half the measured."}, "notes": ["The onsets share the error of HSE06's gap. In our tests on 31 oxides and halides of Zn, Cd, Ga, In, Ge, Sn or Sb, HSE06's gap was nearly always narrower than the measured one, by 0.55 eV on average.", "The remaining notes are on the crystal's structure and ground state.", "The gap of an oxide of Zn, Cd, In or tetravalent Sn in r²SCAN is often half the real one."], "structure": {"cell": {"a": 8.659, "c": 6.617}, "sites": [["K", "6c", 0.1439, 0.8561, 0], ["K", "6c", 0.4634, 0.5366, 0.3311], ["Cd", "2b", "1/3", "2/3", 0.7214], ["O", "2b", "1/3", "2/3", 0.0544], ["O", "6c", 0.192, 0.808, 0.61]], "relaxed_in": "r²SCAN", "starting_structure": "a calculated one from the Materials Project"}, "values": {"refractive_index_at_long_wavelengths": 1.76, "electronic_permittivity": 3.08, "refractive_index_at_589_nm": 1.82, "refractive_index_at_589_nm_by_polarisation": {"across c": 1.82, "along c": 1.81}, "birefringence_at_long_wavelengths": 0.004, "birefringence_at_589_nm": 0.009, "abbe_number": 13, "onset_of_direct_absorption_at_1_per_μm_eV": 3.05, "onset_above_band_gap_eV": 0.03, "onset_of_direct_absorption_at_10_per_μm_eV": 3.65, "direct_absorption_at_589_nm_per_μm": 0, "efficiency_of_an_ideal_solar_cell_0.5_μm_thick_by_direct_absorption_percent": 4.0}, "ground_state": {"method": "r²SCAN", "program": "dft", "energy_above_hull_meV_per_atom": 0, "magnetic_order": "none"}, "notes_on_the_results": {"notes": ["Every transition is moved up by 0.86 eV, which makes the least direct gap 3.03 eV, as in HSE06. That is also its band gap, to within 0.02 eV.", "The transition across r²SCAN's least direct gap, at Γ, is allowed: its Kane energy 2|p|²/m is 2.44 eV, as a mean over polarisations (2.4 across c and 2.5 along c). That is summed over the 3 transitions within about 0.03 eV of the lowest.", "The polarisations' onsets lie close together: their spread, from where one reaches 1 per μm to where all do, is 0.02 eV.", "Up to 10 eV, the mean ε₂, smoothed, has peaks of 1.2 at 4.0 eV, 2.0 at 5.6 eV, 3.0 at 7.7 eV and 3.1 at 8.6 eV.", "Sunlight (AM1.5G) offers 1.8 mA/cm² above the band gap of 3.02 eV, of which a film 500 nm thick on a mirror, with no reflection at its front, absorbs 1.6. With only the radiative loss of a perfect absorber with that gap, a film's efficiency would be 4.0%."]}, "run_times": {"this_property": ["HSE06 single point with band energies (22 atoms, 36 k-points, bands at 5 k-points): 1.7 min on 16 vCPUs (AMD EPYC).", "r²SCAN single point with independent-particle optics, 2 runs (22 atoms, 80 k-points): 37 s (1 k-point for the optics, 35 empty bands) and 13 min (83 empty bands) on 4 vCPUs (AMD EPYC).", "Together these used 82 vCPU-minutes."]}}